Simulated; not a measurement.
{"material": "amorphous SiO₂/largely crystalline HfO₂ with an oxide layer of 75% Ba and 25% Ti", "family": "dipole layers between amorphous silica and largely crystalline hafnia", "design": {"dopant": "Ba", "codopant": "Ti", "share": 25}, "added_cations_1e14_per_cm2": {"Ba": 5.44, "Ti": 1.81}, "method": "Learned potentials made this structure. NEP89 quenched the two films, and PET-MAD relaxed them, and then, with every mass set to 25 u, melted the middle of the stack at 5000 K, held it at 3200 K for 4.5 ps, cooled it to 1400 K in 9 ps and then to 100 K, and relaxed it. r²SCAN at 500 eV (PAW, Γ point, dipole correction) then relaxed it for up to 12 steps, towards 0.12 eV/Å. Atoms tagged 0 stayed where the potentials put them, and those tagged 2 moved as one body. The undoped stacks' and crystalline oxides' values were calculated beforehand in the DFT code, with the same PAW files. A threshold shift is the vacuum step of a blank, which is the same stack with a layer of HfO₂, less this stack's.", "check_against_measurements": "This method missed its check: for six elements, differences between mean shifts were 0.32 V off, where 0.25 was allowed and predicting no change gives 0.44. That supports a large change's direction, and not its size. The other quantities are unchecked. No measured shift was compared for Ba. Measured with Ti alone, in other stacks: about +0.25 V for 1 nm of its oxide (Maeng et al., Applied Physics Letters 96, 082905, 2010).", "limits": "There is no silicon channel, gate metal or fixed charge, and the layer was put at the interface by hand. The potentials have no explicit long-range electrostatics. PET-MAD's energies favour large dipoles more than r²SCAN's do, so it probably exaggerates differences between layers. The slab's free faces can set its gap. The melt's height is fixed by an assumed volume for each oxide, which the added thickness mostly repeats.", "note": "This is one small glass. Its step scatters from glass to glass by 0.6 to 1.2 V, depending on the layer, so only the mean of many is a prediction. A state's shares are as the DFT code divides it among the atoms, and another division would give other shares.", "zero_of_the_shifts": "The blank only adds HfO₂ to HfO₂, which should shift nothing, yet its vacuum step lies 0.26 ± 0.05 V from that of the stack with no layer, for an unknown cause. So the zero of these shifts is unsure by about that much, and those from the blank were mostly more negative than the measured ones.", "threshold_shift_of_all_cells_V": {"mean": -1.033, "standard_error": 0.081, "cells": 127, "mean_from_the_stack_with_no_layer": -0.768}, "r2SCAN": {"vacuum_step_hafnia_less_silica_eV": -0.18, "slab_gap_eV": 3.416, "highest_filled_state_shares": {"O": 0.96, "Si": 0.0, "Hf": 0.04, "Ba": 0.0, "Ti": 0.0}, "lowest_empty_state_shares": {"O": 0.23, "Si": 0.01, "Hf": 0.03, "Ba": 0.0, "Ti": 0.72}, "threshold_shift_V": -1.379, "largest_force_left_eV_per_angstrom": 0.094, "dopants": {"Ba": {"effective_coordination_number": 5.8, "oxygen_bond_angstrom": 2.748, "share_of_its_oxygens_on_Si": 0.73, "share_of_its_oxygens_on_Hf": 0.42}, "Ti": {"effective_coordination_number": 3.89, "oxygen_bond_angstrom": 1.843, "share_of_its_oxygens_on_Si": 0.44, "share_of_its_oxygens_on_Hf": 0.56}}, "Si_O_Si_bridges": 40, "oxygens_on_one_Si": 16, "O_O_bonds": 0}, "structure_from_the_learned_potentials": {"cell_angstrom": [10.5, 10.5, 30.0], "elements": "O O Si O O O O Si Si O O Si O O O Si O O Si Si Si O O Si O O O Si O O Si Si O O O O O Si Si O O O Si Si O O Si O O Si O O O O O O O O O Si O Si Si O O O O Si Si O O Si O Hf O Hf O Hf Hf O O Hf Hf O O O O Hf O O O O O O O Hf O Hf O Hf O Hf O O Hf O O Hf O O O Hf O Hf O O O O O Hf O O O Hf O O O O Hf Hf O Hf Hf Hf O O O Hf O O O O O Hf O O O Ba Ba O Ba Ba Ba Ti O O O O O O Ba Ti", "tags": "011101000101001110010010000011001100010010101110111010100001101011110111112211121121222211222112111112122111222222221111121112121221121222211222111111111111111111", "positions_angstrom": [[2.293, 9.936, 7.469], [7.066, 0.368, 10.836], [5.283, 7.873, 14.228], [2.856, 5.565, 11.047], [10.026, 10.475, 7.674], [9.31, 7.236, 12.403], [7.614, 9.796, 6.365], [3.198, 8.731, 6.875], [0.568, 2.601, 8.942], [4.835, 1.398, 12.854], [9.346, 1.275, 5.577], [3.835, 1.571, 11.559], [1.461, 1.271, 8.95], [9.196, 4.045, 5.709], [5.87, 7.79, 10.483], [6.532, 6.446, 10.052], [9.987, 4.757, 11.446], [6.15, 9.936, 8.521], [1.002, 10.329, 8.369], [6.989, 4.381, 12.199], [3.392, 6.002, 7.751], [3.493, 7.612, 8.028], [7.881, 5.294, 13.178], [0.441, 7.893, 6.074], [5.853, 1.203, 6.559], [0.282, 7.858, 7.716], [1.754, 5.787, 7.818], [6.083, 5.442, 7.016], [8.199, 6.461, 10.21], [4.392, 0.52, 10.435], [0.398, 6.431, 8.526], [9.341, 2.633, 6.498], [6.143, 5.178, 11.073], [3.711, 3.083, 10.969], [2.081, 8.043, 5.803], [0.166, 2.857, 7.4], [4.703, 9.292, 6.393], [2.989, 4.312, 10.082], [6.062, 10.117, 6.905], [10.09, 9.16, 5.493], [4.623, 4.36, 16.233], [6.029, 2.026, 9.02], [2.717, 8.698, 18.099], [9.2, 10.286, 6.269], [0.855, 9.468, 9.709], [1.532, 3.741, 9.585], [1.148, 1.748, 13.162], [9.614, 5.577, 7.931], [7.922, 3.247, 11.53], [6.097, 2.038, 13.726], [9.752, 2.53, 9.876], [6.267, 6.156, 8.459], [5.273, 9.362, 14.819], [4.55, 5.86, 6.55], [2.358, 1.165, 12.2], [10.116, 6.56, 5.563], [7.469, 5.895, 6.243], [5.995, 3.833, 7.02], [8.076, 2.392, 7.478], [5.954, 0.567, 9.762], [9.017, 6.898, 15.1], [9.087, 5.544, 6.354], [9.506, 3.222, 11.308], [3.85, 4.76, 8.721], [10.37, 2.403, 12.4], [2.523, 7.794, 16.795], [4.155, 7.527, 13.142], [9.534, 6.254, 11.11], [6.465, 2.39, 7.502], [5.958, 3.597, 13.173], [0.244, 6.738, 10.101], [8.27, 6.801, 13.717], [8.326, 5.662, 19.102], [9.112, 1.584, 17.711], [4.628, 0.487, 22.497], [8.12, 1.748, 24.076], [8.825, 1.962, 19.852], [0.956, 3.652, 19.89], [3.41, 1.612, 18.591], [6.366, 2.9, 24.505], [10.312, 0.254, 18.486], [5.653, 2.89, 17.113], [9.866, 4.334, 22.974], [0.154, 3.217, 18.03], [4.627, 5.736, 22.492], [9.873, 0.458, 24.45], [1.116, 0.492, 22.493], [4.622, 6.996, 24.073], [5.648, 2.011, 15.257], [4.246, 5.916, 18.339], [9.876, 8.149, 24.503], [8.123, 8.464, 22.69], [4.625, 8.463, 22.685], [6.339, 9.69, 20.857], [6.848, 7.599, 13.715], [4.621, 1.748, 24.076], [6.341, 4.263, 20.785], [8.069, 7.052, 20.454], [9.978, 7.206, 20.886], [4.558, 5.264, 20.2], [3.351, 6.982, 20.668], [1.118, 1.749, 24.075], [4.557, 3.248, 18.884], [1.117, 3.216, 22.684], [1.119, 6.999, 24.07], [5.944, 6.925, 20.404], [1.829, 1.78, 19.926], [1.176, 3.384, 16.19], [6.376, 0.458, 24.448], [4.62, 3.21, 22.681], [2.869, 5.707, 24.436], [9.873, 9.586, 22.977], [8.116, 5.742, 22.493], [2.868, 4.329, 22.971], [8.117, 3.215, 22.686], [1.111, 5.74, 22.49], [7.62, 1.486, 13.66], [2.737, 4.4, 20.809], [1.793, 2.796, 14.231], [8.015, 3.815, 19.802], [4.3, 8.688, 18.528], [2.87, 8.146, 24.502], [2.96, 9.71, 20.842], [4.664, 8.529, 20.466], [9.831, 4.184, 20.852], [6.371, 5.707, 24.449], [2.572, 2.308, 16.966], [6.37, 8.148, 24.507], [1.332, 6.723, 20.594], [6.376, 9.582, 22.979], [8.128, 0.491, 22.495], [8.119, 10.45, 20.125], [1.098, 10.353, 20.012], [6.369, 4.333, 22.976], [9.781, 2.533, 15.705], [9.868, 2.9, 24.503], [2.87, 0.457, 24.444], [8.122, 6.996, 24.077], [2.869, 2.898, 24.501], [7.504, 0.524, 18.324], [8.164, 8.576, 19.223], [1.122, 8.466, 22.679], [9.866, 5.708, 24.445], [2.873, 9.582, 22.976], [9.905, 9.858, 20.917], [1.987, 5.169, 16.076], [4.928, 1.005, 17.508], [10.296, 6.942, 17.261], [3.348, 0.244, 15.258], [0.409, 0.551, 13.984], [8.802, 9.323, 10.266], [6.644, 9.111, 16.992], [3.615, 5.0, 13.41], [3.766, 5.94, 16.645], [8.729, 0.219, 16.004], [7.503, 3.232, 17.862], [4.949, 6.859, 15.518], [2.424, 10.313, 18.065], [1.472, 8.33, 19.174], [1.093, 5.498, 19.097], [3.358, 8.268, 10.826], [9.189, 1.158, 14.631]]}, "structure_after_r2SCAN": {"cell_angstrom": [10.5, 10.5, 30.0], "elements": "O O Si O O O O Si Si O O Si O O O Si O O Si Si Si O O Si O O O Si O O Si Si O O O O O Si Si O O O Si Si O O Si O O Si O O O O O O O O O Si O Si Si O O O O Si Si O O Si O Hf O Hf O Hf Hf O O Hf Hf O O O O Hf O O O O O O O Hf O Hf O Hf O Hf O O Hf O O Hf O O O Hf O Hf O O O O O Hf O O O Hf O O O O Hf Hf O Hf Hf Hf O O O Hf O O O O O Hf O O O Ba Ba O Ba Ba Ba Ti O O O O O O Ba Ti", "tags": "011101000101001110010010000011001100010010101110111010100001101011110111112211121121222211222112111112122111222222221111121112121221121222211222111111111111111111", "positions_angstrom": [[2.293, 9.936, 7.469], [6.999, 0.346, 10.848], [5.171, 7.782, 14.092], [2.816, 5.566, 11.001], [10.026, 10.475, 7.674], [9.26, 7.201, 12.408], [7.614, 9.796, 6.365], [3.198, 8.731, 6.875], [0.568, 2.601, 8.942], [4.76, 1.325, 12.734], [9.346, 1.275, 5.577], [3.763, 1.531, 11.454], [1.461, 1.271, 8.95], [9.196, 4.045, 5.709], [5.848, 7.813, 10.441], [6.502, 6.454, 10.053], [9.989, 4.746, 11.451], [6.15, 9.936, 8.521], [1.002, 10.329, 8.369], [6.934, 4.357, 12.152], [3.392, 6.002, 7.751], [3.493, 7.612, 8.028], [7.828, 5.237, 13.163], [0.441, 7.893, 6.074], [5.853, 1.203, 6.559], [0.282, 7.858, 7.716], [1.754, 5.787, 7.818], [6.083, 5.442, 7.016], [8.168, 6.431, 10.218], [4.334, 0.506, 10.316], [0.398, 6.431, 8.526], [9.341, 2.633, 6.498], [6.081, 5.196, 11.062], [3.671, 3.064, 10.919], [2.081, 8.043, 5.803], [0.166, 2.857, 7.4], [4.703, 9.292, 6.393], [2.968, 4.311, 10.056], [6.062, 10.117, 6.905], [10.09, 9.16, 5.493], [4.555, 4.232, 16.058], [6.029, 2.026, 9.02], [2.713, 8.554, 17.899], [9.2, 10.286, 6.269], [0.845, 9.46, 9.697], [1.511, 3.755, 9.563], [1.085, 1.612, 13.051], [9.614, 5.577, 7.931], [7.889, 3.274, 11.434], [6.046, 1.944, 13.579], [9.74, 2.537, 9.847], [6.267, 6.156, 8.459], [5.184, 9.258, 14.704], [4.55, 5.86, 6.55], [2.28, 1.101, 12.036], [10.116, 6.56, 5.563], [7.469, 5.895, 6.243], [5.995, 3.833, 7.02], [8.076, 2.392, 7.478], [5.921, 0.561, 9.745], [8.774, 6.956, 15.088], [9.087, 5.544, 6.354], [9.477, 3.223, 11.278], [3.85, 4.76, 8.721], [10.321, 2.368, 12.356], [2.486, 7.646, 16.604], [4.017, 7.443, 13.038], [9.505, 6.236, 11.107], [6.465, 2.39, 7.502], [5.902, 3.514, 13.064], [0.21, 6.736, 10.096], [8.143, 6.779, 13.658], [8.335, 5.465, 18.904], [9.057, 1.372, 17.511], [4.628, 0.284, 22.284], [8.12, 1.546, 23.863], [8.754, 1.738, 19.653], [0.943, 3.492, 19.694], [3.441, 1.458, 18.515], [6.366, 2.697, 24.292], [10.308, 0.087, 18.259], [5.61, 2.777, 16.94], [9.866, 4.132, 22.761], [0.053, 3.064, 17.879], [4.627, 5.534, 22.278], [9.873, 0.256, 24.237], [1.116, 0.29, 22.28], [4.622, 6.794, 23.86], [5.61, 1.889, 15.106], [4.16, 5.757, 18.183], [9.875, 7.947, 24.29], [8.123, 8.262, 22.477], [4.624, 8.261, 22.472], [6.341, 9.472, 20.645], [6.715, 7.533, 13.505], [4.62, 1.546, 23.863], [6.354, 4.077, 20.58], [8.062, 6.832, 20.268], [9.967, 7.027, 20.699], [4.554, 5.068, 20.023], [3.339, 6.814, 20.508], [1.117, 1.547, 23.862], [4.567, 3.119, 18.739], [1.117, 3.014, 22.47], [1.119, 6.797, 23.857], [5.932, 6.734, 20.174], [1.781, 1.615, 19.74], [1.129, 3.237, 16.102], [6.376, 0.256, 24.235], [4.62, 3.008, 22.468], [2.869, 5.504, 24.222], [9.872, 9.384, 22.764], [8.115, 5.54, 22.28], [2.868, 4.127, 22.758], [8.117, 3.013, 22.472], [1.111, 5.537, 22.277], [7.571, 1.407, 13.489], [2.739, 4.207, 20.609], [1.764, 2.577, 14.171], [8.011, 3.611, 19.594], [4.297, 8.517, 18.316], [2.87, 7.944, 24.288], [2.963, 9.549, 20.618], [4.659, 8.332, 20.254], [9.816, 3.969, 20.648], [6.37, 5.505, 24.236], [2.535, 2.23, 16.938], [6.37, 7.946, 24.294], [1.331, 6.564, 20.407], [6.375, 9.38, 22.766], [8.128, 0.289, 22.281], [8.108, 10.23, 19.915], [1.09, 10.187, 19.814], [6.368, 4.131, 22.762], [9.754, 2.34, 15.54], [9.867, 2.698, 24.29], [2.87, 0.255, 24.23], [8.121, 6.794, 23.864], [2.869, 2.696, 24.288], [7.475, 0.283, 18.113], [8.195, 8.344, 19.019], [1.122, 8.264, 22.466], [9.866, 5.506, 24.232], [2.873, 9.38, 22.763], [9.905, 9.679, 20.702], [1.926, 5.013, 15.91], [4.899, 0.902, 17.337], [10.217, 6.872, 17.18], [3.317, 0.201, 15.193], [0.327, 0.362, 13.759], [8.758, 9.316, 10.274], [6.682, 8.839, 16.776], [3.514, 4.915, 13.36], [3.689, 5.81, 16.498], [8.67, 0.032, 15.79], [7.468, 3.034, 17.667], [4.902, 6.721, 15.355], [2.436, 10.171, 17.873], [1.476, 8.169, 18.979], [1.091, 5.338, 18.913], [3.282, 8.271, 10.802], [9.132, 1.011, 14.453]]}, "run_times": ["melt and quench of 2 cells with the learned potential PET-MAD, 64 runs (162 atoms): 2,388 to 5,431 s each on 4 vCPUs (AMD EPYC, Intel Xeon).", "r²SCAN relaxation, 127 runs (162 atoms): 102 to 823 s each on 16 vCPUs (AMD EPYC, Intel Xeon).", "HSE06 single point, 4 runs (162 atoms): 502 to 1,070 s each on 16 vCPUs (AMD EPYC, Intel Xeon)."]}